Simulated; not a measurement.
{"formula": "KCl", "space_group": "Fm-3m", "property": "the optical frequencies, with the atoms that move in each", "method": {"name": "lattice dynamics at Γ, starting from the crystal as relaxed in optB88-vdW", "program": "VASP 6.6.1", "run_in": "optB88-vdW", "as_run": ["VASP calculated the vibrations at Γ from displacements in optB88-vdW, for the relaxed crystal."], "in_general": "The harmonic frequencies at the zone centre of the primitive cell are calculated in the ground state's own method and magnetic order, for a metal or an insulator. They leave out the longitudinal shift, anharmonicity and the rest of the zone, so they can't show that a crystal is stable. Against 15 or more crystals' measurements, r²SCAN's and HSE06's highest frequency was typically 2 or 3% off, more if soft. Our DFT code gives the force constants, or VASP the forces on displaced atoms, from which our own scripts take them. The scripts impose the crystal's symmetry and the acoustic sum rule, and find the modes."}, "notes": ["VASP calculated the vibrations at Γ from displacements in optB88-vdW, for the relaxed crystal."], "values": {"lowest_optical_vibration_at_Γ_in_cm⁻¹": 152, "highest_vibration_at_Γ_without_the_longitudinal_shift_in_cm⁻¹": 152}, "structure": {"cell": {"a": 6.248}, "sites": [["K", "4a", 0, 0, 0], ["Cl", "4b", 0.5, 0.5, 0.5]], "relaxed_in": "optB88-vdW", "starting_structure": "a measured one from the Crystallography Open Database"}, "notes_on_the_results": {"notes": ["Optical vibrations at Γ in cm⁻¹: 152 (×3). Its kinetic energy is 52% Cl and 48% K. In a polar crystal these are the transverse frequencies.", "Each element's frequency in cm⁻¹, if one of its atoms moved in every primitive cell, all in step, with the other atoms held, as a root mean square over sites and directions: K 105 and Cl 110. The root mean square of all the frequencies at Γ, with the three acoustic ones as zero, is 107 cm⁻¹."]}, "run_times": {"this_calculation": ["VASP, optB88-vdW forces in one displaced cell for Γ phonons, 2 runs (2 atoms, 5×5×5 k-mesh): 21 to 24 s each on 16 vCPUs."]}}